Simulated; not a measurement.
{"material": "amorphous SiO₂/largely crystalline HfO₂ with an oxide layer of 75% Ta and 25% Ba", "family": "dipole layers between amorphous silica and largely crystalline hafnia", "design": {"dopant": "Ta", "codopant": "Ba", "share": 25}, "added_cations_1e14_per_cm2": {"Ba": 1.81, "Ta": 5.44}, "method": "Learned potentials made this structure. NEP89 quenched the two films, and PET-MAD relaxed them, and then, with every mass set to 25 u, melted the middle of the stack at 5000 K, held it at 3200 K for 4.5 ps, cooled it to 1400 K in 9 ps and then to 100 K, and relaxed it. r²SCAN at 500 eV (PAW, Γ point, dipole correction) then relaxed it for up to 12 steps, towards 0.12 eV/Å. Atoms tagged 0 stayed where the potentials put them, and those tagged 2 moved as one body. The undoped stacks' and crystalline oxides' values were calculated beforehand in the DFT code, with the same PAW files. A threshold shift is the vacuum step of a blank, which is the same stack with a layer of HfO₂, less this stack's.", "check_against_measurements": "This method missed its check: for six elements, differences between mean shifts were 0.32 V off, where 0.25 was allowed and predicting no change gives 0.44. That supports a large change's direction, and not its size. The other quantities are unchecked. No measured shift was compared for Ba.", "limits": "There is no silicon channel, gate metal or fixed charge, and the layer was put at the interface by hand. The potentials have no explicit long-range electrostatics. PET-MAD's energies favour large dipoles more than r²SCAN's do, so it probably exaggerates differences between layers. The slab's free faces can set its gap. The melt's height is fixed by an assumed volume for each oxide, which the added thickness mostly repeats.", "note": "This is one small glass. Its step scatters from glass to glass by 0.6 to 1.2 V, depending on the layer, so only the mean of many is a prediction. A state's shares are as the DFT code divides it among the atoms, and another division would give other shares.", "zero_of_the_shifts": "The blank only adds HfO₂ to HfO₂, which should shift nothing, yet its vacuum step lies 0.26 ± 0.05 V from that of the stack with no layer, for an unknown cause. So the zero of these shifts is unsure by about that much, and those from the blank were mostly more negative than the measured ones.", "threshold_shift_of_all_cells_V": {"mean": -0.51, "standard_error": 0.082, "cells": 127, "mean_from_the_stack_with_no_layer": -0.246}, "r2SCAN": {"vacuum_step_hafnia_less_silica_eV": 0.806, "slab_gap_eV": 3.09, "highest_filled_state_shares": {"O": 0.96, "Si": 0.0, "Hf": 0.04, "Ta": 0.0, "Ba": 0.0}, "lowest_empty_state_shares": {"O": 0.34, "Si": 0.01, "Hf": 0.06, "Ta": 0.58, "Ba": 0.0}, "threshold_shift_V": -1.58, "largest_force_left_eV_per_angstrom": 0.111, "dopants": {"Ba": {"effective_coordination_number": 5.82, "oxygen_bond_angstrom": 2.716, "share_of_its_oxygens_on_Si": 0.36, "share_of_its_oxygens_on_Hf": 0.64}, "Ta": {"effective_coordination_number": 4.84, "oxygen_bond_angstrom": 1.925, "share_of_its_oxygens_on_Si": 0.2, "share_of_its_oxygens_on_Hf": 0.64}}, "Si_O_Si_bridges": 44, "oxygens_on_one_Si": 8, "O_O_bonds": 0}, "structure_from_the_learned_potentials": {"cell_angstrom": [10.5, 10.5, 30.0], "elements": "O O O O O O Si O O O O Si O Si O O O O O O Si Si O O O Si O O Si Si O O Si O O O Si Si O O O Si O Si O Si O O O O O Si Si Si O O Si Si O Si O Si O Si O O O Si O O O Si O O O Hf O O O Hf Hf Hf O O O Hf Hf O O O O O O O O O O O Hf O O Hf O Hf O Hf O O Hf Hf O O Hf O O Hf Hf Hf O O O O O Hf Hf Hf O O O O O O Hf O O O Hf Hf O O Hf Hf O O O O Ta O Ta Ta O O O O O O O O Ta Ba O O O O Ta Ta O O Ba", "tags": "1000110101101101010001000110101111010011010010111001100011011011001000101211222212112122121222211111122121122121211221122221211112122112111222121111111111111111111111111", "positions_angstrom": [[10.191, 4.876, 13.457], [0.661, 9.747, 8.404], [6.392, 0.08, 6.139], [7.056, 6.276, 8.029], [10.141, 9.61, 12.706], [6.478, 4.443, 9.78], [3.548, 4.322, 8.65], [1.876, 0.92, 13.413], [1.014, 5.761, 5.781], [2.245, 8.799, 10.573], [3.827, 7.2, 12.085], [2.032, 4.522, 6.08], [2.247, 4.79, 12.467], [6.437, 9.351, 10.153], [0.21, 8.219, 6.286], [8.607, 2.05, 9.724], [8.786, 9.761, 7.128], [3.409, 5.048, 10.094], [6.623, 9.384, 8.553], [3.448, 2.837, 9.298], [7.683, 5.137, 8.96], [3.635, 8.693, 11.423], [4.848, 4.446, 7.681], [6.923, 8.059, 6.203], [3.56, 4.6, 5.428], [10.243, 6.306, 9.842], [4.874, 4.261, 12.015], [0.083, 6.417, 8.192], [1.66, 10.07, 9.707], [8.781, 2.547, 8.153], [7.312, 8.153, 10.856], [2.998, 2.517, 11.646], [9.206, 0.137, 13.582], [8.0, 9.756, 14.24], [0.452, 0.403, 6.025], [0.483, 2.846, 12.105], [10.4, 6.648, 6.582], [6.131, 1.59, 6.706], [0.43, 5.115, 10.717], [8.841, 7.303, 12.883], [1.228, 3.154, 5.631], [0.66, 4.474, 12.228], [7.602, 1.926, 7.265], [0.953, 1.858, 6.592], [10.391, 7.662, 10.774], [5.069, 4.354, 6.074], [8.68, 5.893, 9.956], [4.896, 9.036, 10.484], [7.059, 2.898, 11.715], [2.431, 1.623, 7.201], [10.278, 2.245, 7.646], [1.631, 1.694, 11.989], [7.829, 1.568, 11.08], [3.51, 1.493, 8.394], [5.62, 2.829, 5.754], [5.017, 1.381, 7.86], [7.381, 7.213, 12.185], [6.343, 4.323, 11.376], [8.871, 6.285, 6.096], [3.347, 4.12, 11.49], [1.128, 0.679, 10.788], [7.275, 6.494, 6.437], [7.084, 5.595, 12.05], [10.268, 8.018, 12.389], [2.263, 4.556, 7.692], [8.531, 4.134, 8.021], [6.859, 0.324, 10.723], [10.399, 9.663, 6.958], [6.222, 5.468, 5.682], [3.064, 0.186, 9.203], [0.758, 7.352, 13.445], [7.186, 9.444, 7.018], [8.657, 1.163, 12.412], [3.984, 10.199, 24.56], [5.553, 3.951, 20.139], [8.571, 10.316, 19.699], [9.22, 2.552, 22.558], [7.48, 7.759, 24.514], [7.486, 10.201, 24.562], [5.732, 3.8, 24.142], [5.697, 2.078, 20.343], [7.483, 1.141, 23.037], [6.14, 10.092, 16.253], [6.911, 9.354, 19.985], [3.982, 2.506, 24.509], [10.466, 8.705, 17.73], [3.986, 6.386, 23.036], [9.233, 0.022, 22.748], [0.2, 1.338, 20.831], [3.981, 4.949, 24.568], [10.319, 4.405, 20.365], [2.226, 2.546, 22.557], [0.487, 4.946, 24.572], [9.228, 7.8, 22.557], [5.735, 0.023, 22.745], [5.819, 4.579, 17.23], [5.364, 2.915, 15.304], [7.611, 1.42, 20.876], [1.838, 4.327, 17.504], [5.897, 6.634, 18.87], [5.516, 1.54, 18.325], [5.736, 9.051, 24.134], [5.729, 2.549, 22.554], [10.12, 6.37, 14.925], [7.482, 4.951, 24.572], [2.66, 7.415, 16.276], [3.829, 8.726, 20.014], [0.477, 2.504, 24.513], [9.23, 3.801, 24.147], [4.391, 5.112, 19.104], [5.735, 5.27, 22.752], [4.105, 1.213, 20.934], [7.483, 6.389, 23.042], [5.613, 5.506, 14.423], [9.763, 1.068, 14.786], [2.237, 9.048, 24.135], [0.487, 6.383, 23.04], [5.633, 7.915, 20.395], [8.641, 5.38, 15.905], [2.242, 7.795, 22.55], [7.476, 2.508, 24.515], [3.99, 7.757, 24.508], [9.235, 5.274, 22.76], [2.309, 7.33, 20.209], [3.983, 1.137, 23.035], [9.72, 1.496, 16.852], [0.413, 6.82, 20.841], [1.878, 8.101, 18.132], [8.501, 9.787, 17.601], [0.492, 7.754, 24.507], [1.809, 9.153, 15.478], [2.235, 5.268, 22.75], [9.234, 9.052, 24.14], [10.212, 9.265, 19.627], [9.547, 8.14, 15.877], [0.485, 10.195, 24.566], [9.397, 2.71, 20.46], [7.435, 5.775, 17.564], [0.326, 3.068, 17.251], [2.231, 0.02, 22.746], [0.482, 1.136, 23.039], [2.233, 3.8, 24.142], [6.908, 7.437, 16.36], [5.736, 7.798, 22.55], [2.816, 3.781, 15.839], [4.046, 6.335, 20.844], [4.495, 4.61, 15.757], [3.769, 5.937, 17.159], [4.628, 7.069, 13.806], [5.784, 1.43, 16.509], [6.309, 7.794, 13.228], [3.265, 6.078, 14.751], [3.687, 9.649, 12.74], [3.282, 3.436, 18.478], [8.955, 1.614, 18.762], [2.278, 5.662, 19.134], [3.945, 0.728, 15.602], [7.627, 6.552, 20.937], [2.953, 10.212, 14.457], [2.283, 0.651, 19.386], [7.616, 1.851, 16.334], [0.503, 0.103, 17.341], [8.232, 4.668, 19.051], [9.2, 6.984, 18.461], [7.696, 9.027, 16.009], [9.244, 6.021, 20.116], [1.055, 6.147, 16.296], [4.157, 8.429, 15.042], [7.931, 3.486, 14.284]]}, "structure_after_r2SCAN": {"cell_angstrom": [10.5, 10.5, 30.0], "elements": "O O O O O O Si O O O O Si O Si O O O O O O Si Si O O O Si O O Si Si O O Si O O O Si Si O O O Si O Si O Si O O O O O Si Si Si O O Si Si O Si O Si O Si O O O Si O O O Si O O O Hf O O O Hf Hf Hf O O O Hf Hf O O O O O O O O O O O Hf O O Hf O Hf O Hf O O Hf Hf O O Hf O O Hf Hf Hf O O O O O Hf Hf Hf O O O O O O Hf O O O Hf Hf O O Hf Hf O O O O Ta O Ta Ta O O O O O O O O Ta Ba O O O O Ta Ta O O Ba", "tags": "1000110101101101010001000110101111010011010010111001100011011011001000101211222212112122121222211111122121122121211221122221211112122112111222121111111111111111111111111", "positions_angstrom": [[10.113, 4.88, 13.336], [0.661, 9.747, 8.404], [6.392, 0.08, 6.139], [7.056, 6.276, 8.029], [10.091, 9.616, 12.568], [6.447, 4.454, 9.733], [3.548, 4.322, 8.65], [1.819, 0.871, 13.291], [1.014, 5.761, 5.781], [2.211, 8.786, 10.522], [3.846, 7.135, 11.918], [2.032, 4.522, 6.08], [2.203, 4.779, 12.425], [6.396, 9.371, 10.14], [0.21, 8.219, 6.286], [8.593, 2.041, 9.69], [8.786, 9.761, 7.128], [3.384, 5.062, 10.07], [6.623, 9.384, 8.553], [3.448, 2.837, 9.298], [7.683, 5.137, 8.96], [3.607, 8.644, 11.344], [4.848, 4.446, 7.681], [6.923, 8.059, 6.203], [3.56, 4.6, 5.428], [10.228, 6.309, 9.814], [4.832, 4.214, 11.955], [0.083, 6.417, 8.192], [1.649, 10.075, 9.686], [8.781, 2.547, 8.153], [7.278, 8.177, 10.818], [2.949, 2.511, 11.603], [9.156, 0.144, 13.436], [7.908, 9.8, 14.024], [0.452, 0.403, 6.025], [0.435, 2.854, 12.007], [10.4, 6.648, 6.582], [6.131, 1.59, 6.706], [0.443, 5.121, 10.645], [8.808, 7.302, 12.788], [1.228, 3.154, 5.631], [0.624, 4.474, 12.158], [7.602, 1.926, 7.265], [0.953, 1.858, 6.592], [10.346, 7.695, 10.67], [5.069, 4.354, 6.074], [8.671, 5.883, 9.958], [4.851, 9.057, 10.414], [7.015, 2.915, 11.639], [2.431, 1.623, 7.201], [10.278, 2.245, 7.646], [1.572, 1.7, 11.918], [7.771, 1.587, 11.017], [3.51, 1.493, 8.394], [5.62, 2.829, 5.754], [5.017, 1.381, 7.86], [7.322, 7.237, 12.148], [6.289, 4.339, 11.326], [8.871, 6.285, 6.096], [3.302, 4.11, 11.456], [1.08, 0.703, 10.703], [7.275, 6.494, 6.437], [7.013, 5.625, 11.985], [10.23, 8.031, 12.282], [2.263, 4.556, 7.692], [8.531, 4.134, 8.021], [6.775, 0.361, 10.679], [10.399, 9.663, 6.958], [6.222, 5.468, 5.682], [3.064, 0.186, 9.203], [0.74, 7.344, 13.29], [7.186, 9.444, 7.018], [8.658, 1.194, 12.281], [3.863, 10.314, 24.23], [5.484, 4.039, 19.845], [8.522, 10.386, 19.532], [9.1, 2.667, 22.228], [7.359, 7.874, 24.184], [7.365, 10.316, 24.232], [5.61, 3.915, 23.812], [5.591, 2.167, 20.073], [7.362, 1.256, 22.707], [6.045, 10.15, 15.982], [6.852, 9.41, 19.705], [3.861, 2.621, 24.179], [10.362, 8.752, 17.502], [3.866, 6.501, 22.706], [9.112, 0.137, 22.418], [0.034, 1.393, 20.493], [3.86, 5.064, 24.238], [10.268, 4.467, 20.052], [2.106, 2.661, 22.227], [0.366, 5.06, 24.242], [9.107, 7.915, 22.226], [5.614, 0.138, 22.415], [5.734, 4.554, 16.949], [5.234, 2.915, 15.015], [7.49, 1.508, 20.578], [1.715, 4.371, 17.299], [5.772, 6.669, 18.569], [5.412, 1.586, 18.076], [5.615, 9.166, 23.804], [5.608, 2.664, 22.224], [10.018, 6.404, 14.775], [7.36, 5.065, 24.242], [2.577, 7.432, 16.163], [3.753, 8.811, 19.715], [0.356, 2.618, 24.182], [9.109, 3.915, 23.816], [4.264, 5.169, 18.878], [5.614, 5.385, 22.422], [3.983, 1.319, 20.62], [7.362, 6.504, 22.712], [5.499, 5.591, 14.257], [9.728, 1.078, 14.611], [2.116, 9.163, 23.805], [0.366, 6.498, 22.71], [5.542, 7.999, 20.086], [8.525, 5.425, 15.685], [2.122, 7.91, 22.22], [7.355, 2.622, 24.185], [3.869, 7.871, 24.178], [9.114, 5.388, 22.43], [2.207, 7.434, 19.943], [3.862, 1.252, 22.704], [9.629, 1.526, 16.649], [0.304, 6.894, 20.534], [1.788, 8.184, 17.927], [8.415, 9.817, 17.379], [0.371, 7.869, 24.176], [1.657, 9.129, 15.328], [2.114, 5.383, 22.42], [9.113, 9.167, 23.81], [10.138, 9.292, 19.382], [9.452, 8.191, 15.628], [0.364, 10.31, 24.235], [9.266, 2.813, 20.141], [7.293, 5.793, 17.36], [0.207, 3.112, 17.041], [2.11, 0.135, 22.416], [0.361, 1.25, 22.709], [2.112, 3.914, 23.812], [6.814, 7.482, 16.152], [5.615, 7.913, 22.22], [2.676, 3.824, 15.61], [3.947, 6.429, 20.543], [4.374, 4.609, 15.518], [3.687, 5.918, 16.932], [4.532, 7.17, 13.709], [5.684, 1.477, 16.276], [6.267, 7.844, 13.183], [3.155, 6.149, 14.556], [3.652, 9.51, 12.719], [3.157, 3.476, 18.26], [8.814, 1.639, 18.497], [2.162, 5.751, 18.868], [3.776, 0.751, 15.548], [7.504, 6.632, 20.606], [2.856, 10.183, 14.399], [2.204, 0.759, 19.077], [7.522, 1.884, 16.099], [0.411, 0.148, 17.121], [8.126, 4.681, 18.812], [9.099, 7.002, 18.186], [7.6, 9.07, 15.807], [9.156, 6.07, 19.854], [0.95, 6.186, 16.139], [4.074, 8.476, 15.043], [7.887, 3.504, 14.155]]}, "run_times": ["melt and quench of 2 cells with the learned potential PET-MAD, 64 runs (169 atoms): 2,035 to 5,130 s each on 4 vCPUs (AMD EPYC, Intel Xeon).", "r²SCAN relaxation, 128 runs (169 atoms): 124 to 1,449 s each on 16 vCPUs (AMD EPYC, Intel Xeon).", "HSE06 single point, 4 runs (169 atoms): 440 to 736 s each on 16 vCPUs (AMD EPYC, Intel Xeon)."]}